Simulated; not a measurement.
{"formula": "RuP4", "space_group": "P-1", "property": "lattice thermal conductivity", "of": {"temperature_K": 300}, "method": {"name": "the phonons' Boltzmann equation with three-phonon, four-phonon and isotope scattering, and wave-like tunnelling between branches, on forces from r²SCAN", "program": "The DFT code, phono3py 4.13 and FourPhonon 1.3, with our own scripts for the force constants", "known_error": "In our test of r²SCAN near 300 K on 44 crystals that are bonded in three dimensions, it lay typically 13% above single crystals' measured values and 50% above polycrystals', and one in ten was off by a factor of 2."}, "notes": ["The conductivity is a mean over directions, for the perfect lattice as it is at 0 K, whether or not that survives to this temperature.", "The force constants were fitted to the forces in 142 randomly displaced supercells, with Born charges found by perturbation theory with r²SCAN.", "The strongest bonds set the cubic forces' share, which says little of a loosely held atom.", "The carriers' medians are weighted by the heat that each mode carries, and that of the free path needn't be the product of the other two. These medians follow whichever modes still carry the heat, so more scattering can raise them.", "Branches are counted from the lowest at each wavevector.", "The phonons' mesh has 539 wavevectors, and a listed mode's share of the heat is that of all its equivalent wavevectors together. The modes nearest Γ also stand for the longer waves that the mesh misses, so their shares, and those of the lowest frequencies, depend on the mesh.", "The grains' walls are taken to scatter every phonon. The values by axis within one grain have the bulk crystal's tunnelling.", "An element's sites are numbered in the order in which the structure lists them.", "Wavevectors q are in the reciprocal axes of the conventional cell.", "The remaining notes are on the crystal's structure and ground state.", "The gap in r²SCAN is typically 20 to 30% too narrow, by our tests."], "values": {"conductivity_W_per_m_K": 27, "conductivity_by_axis_W_per_m_K": {"a": 28, "b": 28, "c": 27}, "principal_conductivities_W_per_m_K": [26, 28, 29], "isotopically_pure_conductivity_W_per_m_K": 29, "conductivity_in_100_nm_grains_W_per_m_K": 13, "conductivity_by_axis_within_one_100_nm_grain_W_per_m_K": {"a": 13, "b": 13, "c": 12}, "frequency_below_which_heat_is_carried_in_100_nm_grains_cm-1": {"50%": 126, "90%": 233}, "percent_of_heat_by_the_lowest_three_branches_in_100_nm_grains": 65, "lattice_thermal_diffusivity_mm2_per_s": 13, "isochoric_heat_capacity_MJ_per_m3_K": 2.15, "heat_carriers": {"median_free_path_nm": 130, "median_speed_km_per_s": 4.4, "median_lifetime_ps": 26, "percent_of_heat_capacity_that_carries_half_the_heat": 1.3}, "frequency_below_which_heat_is_carried_cm-1": {"50%": 97, "90%": 181}, "percent_of_heat_by_frequency_cm-1": {"0 to 50": 17, "50 to 75": 18, "75 to 100": 19, "100 to 125": 16, "125 to 150": 11, "150 to 175": 7, "175 to 200": 4, "200 to 225": 2, "225 to 250": 2, "over 250": 4}, "percent_of_heat_by_branch": {"1": 35, "2": 24, "3": 21, "4": 4, "5": 3, "6": 2, "7 to 45": 10}, "modes_that_carry_the_most_heat": [{"branch": 1, "at": "q = (1/11, 0, 0)", "equivalent_wavevectors": 2, "frequency_cm-1": 33, "speed_km_per_s": 5.5, "lifetime_ps": 140, "percent_of_heat": 1.7}, {"branch": 3, "at": "q = (1/11, 0, 0)", "equivalent_wavevectors": 2, "frequency_cm-1": 49, "speed_km_per_s": 7.5, "lifetime_ps": 67, "percent_of_heat": 1.6}, {"branch": 1, "at": "q = (1/11, 0, −1/7)", "equivalent_wavevectors": 2, "frequency_cm-1": 38, "speed_km_per_s": 4.2, "lifetime_ps": 230, "percent_of_heat": 1.5}, {"branch": 3, "at": "q = (0, 0, 1/7)", "equivalent_wavevectors": 2, "frequency_cm-1": 51, "speed_km_per_s": 7.3, "lifetime_ps": 66, "percent_of_heat": 1.5}, {"branch": 3, "at": "q = (0, 1/7, 0)", "equivalent_wavevectors": 2, "frequency_cm-1": 58, "speed_km_per_s": 7.8, "lifetime_ps": 52, "percent_of_heat": 1.4}, {"branch": 1, "at": "q = (0, 1/7, −1/7)", "equivalent_wavevectors": 2, "frequency_cm-1": 34, "speed_km_per_s": 4.5, "lifetime_ps": 140, "percent_of_heat": 1.3}, {"branch": 1, "at": "q = (0, 1/7, 0)", "equivalent_wavevectors": 2, "frequency_cm-1": 34, "speed_km_per_s": 5.0, "lifetime_ps": 110, "percent_of_heat": 1.3}, {"branch": 3, "at": "q = (0, 1/7, −1/7)", "equivalent_wavevectors": 2, "frequency_cm-1": 63, "speed_km_per_s": 7.7, "lifetime_ps": 46, "percent_of_heat": 1.2}], "heat_capacity_weighted_anharmonic_linewidth_percent_of_frequency": 0.3, "cubic_forces_at_classical_thermal_displacements_percent_of_harmonic": 11, "four_phonon_percent_of_heat_carrying_phonons_scattering": 2, "tunnelling_percent_of_conductivity": 0}, "structure": {"cell": {"a": 4.732, "b": 7.17, "c": 7.548, "alpha": 111.1, "beta": 90.37, "gamma": 100.52}, "sites": [["Ru", "1a", 0, 0, 0], ["Ru", "2i", 0.0587, 0.6265, 0.3291], ["P", "2i", 0.1787, 0.1616, 0.7849], ["P", "2i", 0.2059, 0.7042, 0.8759], ["P", "2i", 0.273, 0.4272, 0.4508], ["P", "2i", 0.3409, 0.914, 0.5625], ["P", "2i", 0.3912, 0.1691, 0.2316], ["P", "2i", 0.4016, 0.6317, 0.0993]], "relaxed_in": "r²SCAN", "starting_structure": "a measured one from the Crystallography Open Database"}, "ground_state": {"method": "r²SCAN", "program": "dft", "energy_above_hull_meV_per_atom": 0, "magnetic_order": "none"}, "notes_on_the_results": {"notes": ["The direction of the lowest principal value lies 26° from the normal to a and b.", "The conductivity would be 2% higher without four-phonon scattering, and unchanged in the relaxation-time approximation.", "Our own correction for the longest sound waves, which phono3py's mesh samples poorly, gives 12% of the conductivity.", "By the fitted force constants, the lowest optical mode at Γ is 182 cm⁻¹, with 79% of its kinetic energy on Ru (79% on Ru2) and 21% on P; and the lowest mode of the waves that double the cell, at q = (0, 1/2, 0), is 110 cm⁻¹, moving the atoms mostly along c, with 53% of its kinetic energy on Ru (53% on Ru2) and 47% on P (13% on P3 and 12% on P6).", "A separate calculation of its harmonic spectrum, by frozen waves, found no imaginary mode at its own wavevectors."]}, "run_times": {"this_property": ["Drawing of randomly displaced supercells: 3 s on 4 vCPUs (AMD EPYC).", "r²SCAN single point, 136 runs: from 8 s (45 atoms, 12 k-points) to 36 s (75 atoms, 2×2×2 k-mesh) on 16 vCPUs, summing to 33 min.", "r²SCAN single point, 10 runs (45 atoms): from 16 s (2×2×2 k-mesh) to 22 s (8 k-points) on 4 vCPUs (AMD EPYC), summing to 3.2 min.", "r²SCAN DFPT permittivity and Born charges with their ground state (15 atoms, 72 k-points, 240-point k-mesh for the density and further k-points of its own for the field's response): 1.9 min on 16 vCPUs (AMD EPYC).", "phono3py and FourPhonon, phonon Boltzmann transport with three-phonon scattering and randomly sampled four-phonon processes, after a fit of force constants to given forces (15 atoms, 539 three-phonon q-points): 8.8 min on 16 vCPUs (Intel Xeon).", "Together these used 12 vCPU-hours."]}}